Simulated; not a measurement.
{"formula": "C6H12O4", "space_group": "P2/c", "property": "Bader charges", "method": {"name": "r²SCAN+rVV10, with Bader's analysis of the density", "program": "our DFT code", "known_error": "In our tests on over 100 crystals, our DFT code's and VASP's mean charges of an element differed by 0.01 e in the median, and by about 0.3 e at most, in perchlorates, where our DFT code's match a calculation with all the electrons."}, "notes": ["Sites are numbered by element in the order of the structure's list, and are given only where an element's atoms differ by 0.05 e or more.", "A Bader charge is not an oxidation state: in a salt it's usually smaller, and in an alloy it also counts how the atoms share the space.", "Our own script averages the atoms' charges, and gives any maximum of the density on a bond between two like atoms of a non-metal or metalloid to those atoms.", "The remaining notes are on the crystal's structure and ground state.", "In a crystal of molecules, the gap in r²SCAN+rVV10 was typically 35 to 45% narrower than by G₀W₀ in our tests."], "values": {"mean_charges_e": {"C": 0.29, "H": 0.05, "O": -0.59}, "charges_of_unlike_sites_e": {"C1": 0.92, "C2": -0.02, "C3": -0.03}, "mean_basin_volumes_Å3": {"C": 8.3, "H": 6.2, "O": 11.9}}, "structure": {"cell": {"a": 5.782, "b": 5.79, "c": 10.318, "beta": 94.59}, "sites": [["C", "4g", 0.1647, 0.1662, 0.4849], ["C", "4g", 0.2483, 0.2291, 0.6228], ["C", "4g", 0.2837, 0.2995, 0.3832], ["H", "4g", 0.1603, 0.13, 0.6935], ["H", "4g", 0.2163, 0.4123, 0.6376], ["H", "4g", 0.2188, 0.2459, 0.2857], ["H", "4g", 0.2511, 0.4833, 0.3957], ["H", "4g", 0.4341, 0.1961, 0.6367], ["H", "4g", 0.47, 0.2678, 0.3971], ["O", "4g", 0.0772, 0.2108, 0.044], ["O", "4g", 0.2044, 0.0712, 0.9557]], "relaxed_in": "r²SCAN+rVV10", "starting_structure": "a measured one from the Crystallography Open Database"}, "ground_state": {"method": "r²SCAN+rVV10", "program": "our DFT code", "energy_above_hull_meV_per_atom": 382, "magnetic_order": "none"}, "notes_on_the_results": {"notes": ["The remaining notes are on the crystal's structure and ground state.", "Its volume ends 7% smaller than in the measured structure from which it began. The calculation leaves out thermal and zero-point expansion.", "Another structure of this formula, a measured one (COD 5000204) in space group P2_1/c, made of separate C₃H₆O₂ molecules, lies 292 meV per atom below the crystal."]}, "run_times": {"this_property": ["Our DFT code, r²SCAN+rVV10 single point with Bader charges (44 atoms, 120 k-points): 18 s on 16 vCPUs (Intel Xeon)."]}}